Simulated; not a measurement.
{"material": "amorphous Si₆₅P₁₅Ca₁₀Y₁₀ oxide", "family": "silicate glasses and oxynitrides", "design": {"base": "Si", "second": "Y", "second_percent": 10, "third": "Ca", "third_percent": 10, "fourth": "P", "fourth_percent": 15, "nitrogen": 0}, "nominal_atomic_percent": {"Ca": 3.42, "O": 65.81, "P": 5.13, "Si": 22.22, "Y": 3.42}, "method": "One cell of this glass, which learned potentials quenched from the melt and DFT then relaxed. One cell's values scatter about the glass's. Springs kept the hot anions from pairing. So fast a quench leaves more disorder than a real glass has, and the composition may really crystallise or unmix. VASP then calculated the cells in r²SCAN+rVV10 at one k-point, without spin. A cell counts as relaxed if no force is over 0.15 eV/Å. A learned potential proposes how the ions follow a strain or a field, and directions in which it slides are pinned. That can leave one cell's modulus a fifth too high. The moduli are Voigt's averages, an upper bound. Neighbours are counted within 1.32 times the cation's usual distance to its three nearest anions, and their means are over the cations. The mean bond length averages each kind of bond's median. The formation energy is from the elements' crystals and molecules, whose runs had their own cutoff and k-meshes, with no correction. The electrons' responses are plain r²SCAN's. The spectrum is of independent electrons on a finer mesh, with the empty bands raised by HSE06's shift. Tauc's line is fitted where α is 30,000 to 200,000 per cm, and no gap is given where it ends well below the cells' lowest transitions. The index is at 633 nm, from ε∞ in a finite field, with that spectrum's dispersion.", "check_against_measurements": {"summary": "Against measurements on dense films and bulk glasses of oxides and oxynitrides, this method's mean error, and its root-mean-square error in a change, were: density 1% low and 5% (45 cases); Young's modulus 18% low and 21% (29 cases); index 1% high and 3% (34 cases); dielectric constant κ 3% low and 37% (76 cases); Tauc gap 13% low and 23% (31 cases, and 1 with no value). Over amorphous materials of all sorts, they were 1% high and 2% for 50 bond lengths, and 1% high and 13% for 53 coordination numbers. No formation energy or thermal conductivity was compared.", "properties": {"density": {"bar": "met", "least_change_taken_as_resolved": "12%"}, "Young's modulus": {"bar": "missed, with an error in a change of 21% (23% among films), against a bar of 11% and 64% for predicting no change", "least_change_taken_as_resolved": "26%"}, "refractive index": {"bar": "missed, with an error in a change of 4.1% among films, against a bar of 3.5% and 19% for predicting no change", "least_change_taken_as_resolved": "7%"}, "dielectric constant κ": {"bar": "missed, with an error in a change of 37% (45% among films), against a bar of 15% and 90% for predicting no change", "least_change_taken_as_resolved": "45%"}, "Tauc gap": {"bar": "missed, with an error in a change of 23%, against a bar of 9% and 39% for predicting no change", "least_change_taken_as_resolved": "26%"}, "mean bond length": {"bar": "missed, with an error in a change of 2.7% among films, against a bar of 2% and 22% for predicting no change", "least_change_taken_as_resolved": "4%"}, "mean coordination number": {"bar": "missed, with an error in a change of 13% (15% among films), against a bar of 10% and 69% for predicting no change", "least_change_taken_as_resolved": "17%"}}}, "atoms_in_the_cell": {"Ca": 3, "O": 67, "P": 5, "Si": 22, "Y": 5}, "density_g_per_cm3": 2.767, "youngs_modulus_gpa": 66.431, "mean_coordination": 4.514, "mean_bond_length_angstrom": 1.831, "formation_energy_ev_per_atom": -3.042, "bulk_modulus_gpa": 38.377, "shear_modulus_gpa": 27.417, "failures": [], "structure_from_the_learned_potential": {"cubic_cell_side_angstrom": 11.317, "positions_angstrom": {"Ca": [[0.115, 5.767, 8.183], [3.921, 2.276, 2.265], [8.161, 2.771, 3.397]], "O": [[6.884, 10.006, 9.758], [7.381, 4.211, 0.762], [0.804, 3.566, 7.761], [8.39, 0.631, 9.202], [10.12, 2.073, 7.39], [9.158, 4.681, 7.617], [10.417, 7.825, 8.615], [6.097, 10.333, 4.853], [9.519, 5.774, 0.81], [10.165, 9.955, 3.382], [8.143, 5.671, 10.0], [4.955, 5.145, 9.806], [2.914, 3.275, 6.248], [9.641, 7.318, 3.548], [3.285, 8.868, 6.767], [10.828, 3.562, 1.042], [1.657, 4.663, 4.485], [7.027, 1.724, 11.216], [8.945, 0.938, 2.639], [7.789, 2.551, 6.721], [0.185, 6.25, 5.901], [2.719, 4.886, 0.036], [3.06, 3.173, 9.588], [3.92, 9.319, 3.783], [6.013, 9.157, 0.749], [4.399, 0.45, 6.39], [6.362, 8.277, 3.146], [3.307, 7.084, 10.051], [7.066, 6.782, 0.983], [5.762, 7.729, 9.838], [9.783, 3.715, 5.313], [9.565, 9.864, 10.399], [3.885, 3.734, 3.897], [6.17, 2.456, 2.286], [1.413, 7.234, 3.718], [1.92, 2.256, 4.2], [4.328, 0.577, 3.816], [8.515, 8.821, 1.674], [0.342, 5.637, 2.007], [8.763, 9.639, 7.924], [0.797, 6.5, 10.352], [1.711, 9.233, 9.203], [11.161, 8.253, 1.651], [0.033, 0.21, 1.681], [7.997, 3.158, 9.35], [10.446, 4.273, 9.762], [5.847, 1.604, 8.913], [11.027, 9.447, 6.837], [0.503, 1.482, 9.104], [1.003, 1.226, 6.615], [2.563, 11.073, 2.25], [1.976, 1.827, 0.757], [2.863, 0.137, 8.757], [9.553, 4.596, 2.979], [2.89, 6.504, 5.778], [7.076, 4.184, 4.978], [5.26, 7.775, 5.419], [1.997, 11.004, 4.824], [6.322, 1.768, 5.01], [9.163, 7.68, 6.453], [4.203, 9.858, 10.362], [1.718, 10.621, 11.192], [2.168, 7.277, 1.136], [11.006, 0.897, 4.262], [4.585, 6.709, 7.716], [4.863, 3.293, 0.288], [5.43, 3.405, 6.794]], "P": [[10.358, 4.809, 1.731], [2.715, 3.55, 4.805], [0.298, 2.158, 7.774], [6.558, 3.103, 5.892], [9.855, 8.634, 7.4]], "Si": [[2.23, 6.439, 11.047], [2.721, 10.327, 9.889], [4.001, 7.502, 6.426], [0.939, 7.138, 2.191], [6.412, 2.897, 0.799], [4.687, 6.671, 9.306], [9.24, 3.273, 6.706], [9.796, 8.589, 2.639], [1.091, 1.082, 4.945], [7.957, 5.638, 0.297], [5.694, 9.223, 10.478], [1.51, 6.216, 5.013], [3.956, 4.092, 10.529], [8.434, 10.349, 9.386], [5.343, 0.444, 5.134], [10.275, 0.203, 2.936], [5.449, 8.93, 4.31], [7.262, 1.729, 9.595], [1.529, 0.34, 1.128], [3.186, 10.739, 3.678], [8.937, 4.429, 9.274], [6.999, 8.268, 1.657]], "Y": [[4.051, 1.978, 7.899], [9.396, 5.923, 5.097], [11.295, 8.695, 10.498], [0.894, 3.157, 10.599], [1.78, 10.202, 7.176]]}}, "structure_relaxed_by_dft": {"cubic_cell_side_angstrom": 11.308, "positions_angstrom": {"Ca": [[0.132, 5.767, 8.183], [3.916, 2.26, 2.254], [8.155, 2.786, 3.395]], "O": [[6.874, 10.009, 9.733], [7.381, 4.196, 0.769], [0.792, 3.561, 7.748], [8.37, 0.641, 9.164], [10.11, 2.067, 7.388], [9.148, 4.676, 7.609], [10.418, 7.817, 8.598], [6.086, 10.323, 4.866], [9.514, 5.768, 0.812], [10.151, 9.958, 3.386], [8.124, 5.675, 9.993], [4.972, 5.134, 9.814], [2.895, 3.273, 6.237], [9.651, 7.311, 3.549], [3.288, 8.85, 6.766], [10.833, 3.57, 1.049], [1.673, 4.66, 4.458], [7.027, 1.712, 11.207], [8.925, 0.957, 2.627], [7.772, 2.551, 6.72], [0.194, 6.227, 5.899], [2.737, 4.884, 0.06], [3.054, 3.181, 9.584], [3.912, 9.309, 3.775], [6.019, 9.159, 0.741], [4.369, 0.453, 6.385], [6.361, 8.282, 3.143], [3.308, 7.065, 10.033], [7.058, 6.772, 0.997], [5.769, 7.72, 9.837], [9.782, 3.696, 5.306], [9.558, 9.863, 10.377], [3.899, 3.707, 3.9], [6.165, 2.439, 2.297], [1.42, 7.239, 3.725], [1.92, 2.253, 4.193], [4.325, 0.576, 3.813], [8.518, 8.81, 1.67], [0.339, 5.645, 2.012], [8.761, 9.625, 7.908], [0.801, 6.482, 10.354], [1.705, 9.228, 9.189], [11.159, 8.259, 1.656], [0.024, 0.209, 1.68], [7.965, 3.167, 9.337], [10.425, 4.268, 9.756], [5.816, 1.614, 8.916], [11.026, 9.453, 6.832], [0.502, 1.482, 9.096], [0.992, 1.23, 6.606], [2.558, 11.073, 2.245], [1.971, 1.831, 0.752], [2.857, 0.144, 8.749], [9.549, 4.601, 2.98], [2.898, 6.48, 5.78], [7.067, 4.179, 4.982], [5.255, 7.759, 5.409], [1.987, 10.995, 4.813], [6.309, 1.767, 5.018], [9.178, 7.679, 6.435], [4.197, 9.844, 10.351], [1.719, 10.613, 11.184], [2.177, 7.277, 1.14], [10.987, 0.904, 4.255], [4.592, 6.686, 7.711], [4.862, 3.271, 0.295], [5.419, 3.406, 6.791]], "P": [[10.356, 4.813, 1.735], [2.717, 3.542, 4.792], [0.294, 2.155, 7.769], [6.543, 3.1, 5.89], [9.859, 8.63, 7.388]], "Si": [[2.239, 6.432, 11.045], [2.718, 10.321, 9.879], [4.006, 7.482, 6.424], [0.945, 7.142, 2.197], [6.413, 2.878, 0.808], [4.699, 6.658, 9.302], [9.228, 3.263, 6.702], [9.796, 8.587, 2.643], [1.081, 1.083, 4.937], [7.947, 5.63, 0.304], [5.693, 9.22, 10.463], [1.52, 6.205, 5.008], [3.963, 4.086, 10.532], [8.424, 10.348, 9.363], [5.33, 0.445, 5.137], [10.251, 0.213, 2.93], [5.442, 8.921, 4.308], [7.242, 1.729, 9.583], [1.518, 0.341, 1.125], [3.179, 10.732, 3.672], [8.915, 4.43, 9.264], [6.996, 8.267, 1.655]], "Y": [[4.024, 1.989, 7.887], [9.397, 5.912, 5.095], [11.284, 8.686, 10.485], [0.888, 3.164, 10.601], [1.789, 10.194, 7.157]]}}, "run_times": ["melt and quench on the learned potential PET-MAD-S 1.6 (with VASP's single points, to correct its pressure), 6 runs (97 to 103 atoms): 5,949 to 8,069 s each on 4 vCPUs (AMD EPYC).", "r²SCAN+rVV10 relaxation in VASP, 6 runs (97 to 103 atoms): 403 to 2,114 s each on 16 vCPUs (AMD EPYC).", "r²SCAN response to a field in VASP, 4 runs (97 to 103 atoms): 1,231 to 2,361 s each on 16 vCPUs (AMD EPYC).", "r²SCAN+rVV10 force constants in VASP, 4 runs (97 to 103 atoms): 537 to 1,194 s each on 16 vCPUs (AMD EPYC, Intel Xeon).", "r²SCAN+rVV10 elastic constants in VASP, 6 runs (97 to 103 atoms): 746 to 1,258 s each on 16 vCPUs (AMD EPYC, Intel Xeon).", "HSE06 levels in VASP, 4 runs (97 to 103 atoms): 169 to 257 s each on 16 vCPUs (AMD EPYC, Intel Xeon).", "r²SCAN optical spectrum in VASP, 4 runs (97 to 103 atoms): 485 to 835 s each on 16 vCPUs (AMD EPYC).", "r²SCAN response to a field in VASP (again, by damped steps, as the Born charges had missed their sum rule), 2 runs (97 to 102 atoms): 2,901 to 3,381 s each on 16 vCPUs (AMD EPYC)."]}